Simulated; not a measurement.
{"formula": "TlPbCrCl6", "space_group": "P312", "property": "orbital make-up of the electronic states", "method": {"name": "r²SCAN+U+rVV10 (U = 1 eV on Cr), with Löwdin's projections of the states", "program": "our DFT code", "known_error": "In our tests on eleven compounds of Cr to Ni, VASP's U, which acts on other orbitals than our DFT code's, gave the d states 1 to 9 points more of the valence edge, in one made the lowest empty state another band's, and moved the d states' centre up by up to 0.4 eV and the anion's p down by up to 0.6 in the five where those were compared, while another choice of orbitals often changes a share by 10 to 60% of itself."}, "notes": ["Our DFT code projects the states on free atoms' orbitals, made orthogonal by Löwdin's method, and our own script averages over energy, so counts and shares are approximate.", "A shell's centre is the mean energy of the middle 80% of its filled states, over all its element's atoms, and its marks are the means around their 10% and 90% points. Its count includes its share of the bonds, so a formally empty shell has one too.", "Energies are from the valence-band top, and states are counted down to −17 eV. A shell may have gaps between its marks, so its centre is a mean and needn't be a level. Weight in a distant band can pull a mark far out, and the centre too.", "The U lowers the filled states of the shell that it acts on and raises the empty ones, so these figures depend on its size.", "The shares of the highest filled and the lowest empty state are means over any states that are degenerate with them. Those within 0.3 eV can differ, since a flatter band nearby can outweigh that state.", "The rest of the states lies in shells that aren't named, such as most elements' outer s, or in no orbital, as between the atoms. Most metals' empty p shells aren't projected on, so their neighbours' counts and shares take in part of that weight.", "These states are calculated without spin–orbit coupling, which would split Pb 6p and Tl 6p.", "The remaining notes are on the crystal's structure and ground state.", "In our tests on five chlorides and bromides, the gap in r²SCAN with a U was up to 1.5 eV too narrow.", "r²SCAN+U+rVV10 can choose the wrong magnetic order, or give one to a crystal that really has none."], "structure": {"cell": {"a": 6.957, "c": 6.369}, "sites": [["Tl", "1a", 0, 0, 0], ["Pb", "1d", "1/3", "2/3", 0.5], ["Cr", "1f", "2/3", "1/3", 0.5], ["Cl", "6l", 0.3951, 0.0551, 0.7193]], "relaxed_in": "r²SCAN+U+rVV10 (U = 1 eV on Cr)", "starting_structure": "a calculated one from the Alexandria database"}, "values": {"filled_shells": {"Tl 6s": {"electrons_per_atom": 2.0, "centre_eV": -2.99, "lower_mark_eV": -4.7, "upper_mark_eV": -0.4}, "Tl 6p": {"electrons_per_atom": 0.7, "centre_eV": null, "lower_mark_eV": null, "upper_mark_eV": -1.4}, "Pb 6s": {"electrons_per_atom": 2.0, "centre_eV": -6.01, "lower_mark_eV": -7.5, "upper_mark_eV": -0.3}, "Pb 6p": {"electrons_per_atom": 1.2, "centre_eV": null, "lower_mark_eV": null, "upper_mark_eV": -1.5}, "Cr 3d": {"electrons_per_atom": 4.4, "centre_eV": -2.45, "lower_mark_eV": -4.8, "upper_mark_eV": -0.7}, "Cl 3p": {"electrons_per_atom": 5.4, "centre_eV": -2.16, "lower_mark_eV": -3.8, "upper_mark_eV": -0.8}}, "shares_within_0.3_eV_of_the_valence_band_top_percent": {"Cl 3p": 68, "Pb 6s": 14, "Cr 3d": 10, "Tl 6s": 6, "Tl 6p": 1, "the rest": 1}, "shares_within_0.3_eV_of_the_conduction_band_bottom_percent": {"Cr 3d": 59, "Cl 3p": 29, "Tl 6p": 3, "Pb 6p": 2, "Tl 6s": 1, "the rest": 7}, "shares_of_the_highest_filled_state_percent": {"Cl 3p": 66, "Tl 6s": 13, "Pb 6s": 13, "Cr 3d": 6, "the rest": 1}, "shares_of_the_lowest_empty_state_percent": {"Cr 3d": 59, "Cl 3p": 24, "Tl 6p": 6, "Pb 6p": 3, "the rest": 8}}, "ground_state": {"method": "r²SCAN+U+rVV10", "program": "our DFT code", "energy_above_hull_meV_per_atom": 78, "magnetic_order": "antiferromagnetic"}, "notes_on_the_results": {"notes": ["Part of Tl 6p lies far down, among the s bands, which pull its lower mark down to −14.6 eV, and can pull its centre too, which comes out at −5.23 eV, so neither is given as a value.", "Part of Pb 6p lies far down, among the s bands, which pull its lower mark down to −14.5 eV, and can pull its centre too, which comes out at −4.48 eV, so neither is given as a value."]}, "run_times": {"this_property": ["Our DFT code, r²SCAN+U+rVV10 single point with density of states (18 atoms, 36 k-points, 441-point k-mesh for the density of states, spin-polarised): 4.6 min on 16 vCPUs (Intel Xeon)."]}}